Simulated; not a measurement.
{"material": "amorphous Hf₅₄Zr₄₆ oxynitride with 33% N", "nominal_atomic_percent": {"Hf": 19.88, "N": 20.85, "O": 42.34, "Zr": 16.93}, "how_its_cells_were_made": "The learned potential PET-MAD-S 1.6 cooled 6 melts of about 97 atoms (starting temperature 4300 to 4500 K) at 95 to 300 K/ps, with its pressure corrected to DFT's, to 45% of their starting temperature, and then to 300 K in a few ps. VASP, in r²SCAN+rVV10 without spin, then relaxed each glass's atoms and volume at 0 K. Springs kept the hot anions from pairing. So fast a quench leaves more disorder than a real glass has, and the composition may really crystallise or unmix.", "cell": "Number 1 of 6. One cell's values scatter about the glass's.", "atoms_in_the_cell": {"Hf": 19, "N": 20, "O": 40, "Zr": 16}, "structure": {"method": "A learned potential's quench, last relaxed in r²SCAN+rVV10 by our DFT code.", "cubic_cell_side_angstrom": 10.784, "positions_angstrom": {"Hf": [[9.19, 2.64, 4.0], [6.02, 6.86, 6.39], [4.15, 10.17, 5.15], [7.33, 2.17, 1.06], [9.56, 10.47, 5.34], [10.07, 3.98, 9.66], [3.39, 8.11, 8.28], [2.5, 3.04, 8.95], [7.11, 10.32, 3.21], [0.5, 2.92, 6.44], [6.32, 4.51, 3.92], [10.17, 6.37, 1.1], [8.82, 9.32, 0.52], [6.35, 9.8, 7.54], [4.25, 2.72, 0.89], [4.87, 10.75, 10.39], [10.42, 1.24, 0.47], [6.13, 7.11, 1.27], [8.73, 7.07, 3.85]], "N": [[4.86, 5.8, 4.9], [10.73, 1.43, 5.08], [1.46, 4.5, 7.96], [0.69, 5.23, 10.64], [2.5, 7.26, 9.97], [9.98, 4.09, 5.33], [10.74, 9.48, 6.84], [8.23, 0.28, 1.5], [4.18, 3.59, 7.66], [8.86, 2.5, 10.53], [9.96, 7.85, 9.88], [9.6, 10.71, 9.73], [10.43, 7.12, 4.95], [9.84, 5.48, 2.85], [9.67, 2.81, 7.8], [9.56, 5.54, 8.29], [2.74, 9.56, 6.69], [4.43, 6.42, 7.73], [7.6, 8.16, 7.85], [5.46, 8.77, 6.0]], "O": [[0.78, 10.52, 1.36], [0.8, 2.44, 10.14], [4.9, 9.31, 8.92], [3.05, 8.75, 4.07], [2.65, 2.23, 2.06], [6.32, 8.69, 2.42], [4.84, 3.85, 2.45], [1.99, 3.87, 5.24], [4.89, 3.08, 4.79], [6.02, 3.28, 10.66], [1.77, 7.17, 7.33], [5.46, 0.22, 3.93], [6.92, 5.49, 7.81], [0.38, 9.79, 4.15], [1.32, 7.34, 1.62], [3.68, 1.49, 10.01], [7.63, 3.19, 2.73], [2.78, 1.09, 4.42], [8.33, 9.11, 4.38], [4.21, 6.74, 1.67], [3.54, 4.23, 10.41], [10.48, 2.03, 2.45], [5.52, 1.11, 1.18], [7.3, 3.36, 5.38], [2.4, 5.11, 2.87], [9.23, 8.02, 1.98], [6.59, 0.43, 9.31], [7.58, 5.99, 5.22], [7.27, 8.3, 10.71], [8.21, 0.93, 4.4], [6.11, 6.08, 10.25], [8.26, 10.78, 7.13], [3.79, 9.58, 0.82], [2.2, 6.48, 5.06], [8.78, 5.35, 0.04], [6.93, 3.01, 8.03], [6.98, 5.99, 2.64], [5.14, 0.58, 6.7], [2.01, 9.79, 9.41], [1.89, 1.77, 7.51]], "Zr": [[5.53, 4.51, 9.06], [3.22, 3.21, 3.74], [2.49, 5.83, 0.66], [9.37, 9.18, 8.3], [8.34, 1.46, 8.74], [1.48, 10.61, 7.73], [8.51, 4.38, 6.85], [7.97, 6.63, 9.32], [3.02, 5.31, 6.71], [0.5, 5.39, 4.24], [1.13, 0.71, 3.37], [0.64, 6.47, 8.86], [5.59, 2.48, 6.54], [1.99, 8.98, 0.5], [3.62, 6.8, 3.64], [1.28, 8.34, 5.44]]}}, "density": {"method": "The volume that VASP's r²SCAN+rVV10 gave after the learned potential's quench.", "known_error": "It was 4% from the measured density (root mean square) in 45 oxide glasses and dense films.", "g_per_cm3": 7.64}, "thermal_conductivity": {"method": "Calculated by the harmonic theory of Allen and Feldman, in r²SCAN+rVV10 without spin, by our plane-wave PAW DFT code. That relaxed the cell's atoms again at its volume, to 0.003 eV/Å, and found its force constants by perturbation theory, at 500 eV and Γ. They were interpolated to 4×4×4 wavevectors, with the long-ranged forces of the Born charges. A mode's diffusivity sums its couplings to the others by the heat flux, and we gave that sum's delta function a Gaussian's standard deviation of 1.2 meV, which is four spacings of the lower half of the modes. The modes have Bose–Einstein statistics, and the structure is frozen at every temperature. Anharmonicity, the long free paths of sound waves, any electrons' heat and a film's interfaces are left out.", "known_error": "It usually reads low, and it failed its check on films. For about 55 bulk oxide glasses at room temperature, it gave a median 0.8 of the measured value, and 0.65 to 1.1 for eight in ten. About a quarter of those were measured as diffusivities, which we multiplied by our own heat capacities. For 19 oxide and nitride films the median was 0.8 too, but that range was 0.5 to 1.6, and it predicted the changes between one laboratory's films no better than assuming none. In–Zn and In–Ga–Zn oxides read 0.45 to 0.75, and no oxide of Hf or Zr could be checked. Other temperatures are nearly unchecked, and the cold values can be much lower still, as Si₃N₄'s was at 100 K.", "at_300_k_w_per_m_k": 0.783, "along_x_y_and_z_at_300_k_w_per_m_k": [0.774, 0.817, 0.759], "by_temperature_w_per_m_k": {"100 K": 0.383, "150 K": 0.53, "200 K": 0.642, "250 K": 0.724, "300 K": 0.783, "400 K": 0.858, "500 K": 0.9, "600 K": 0.926}}, "dielectric_response": {"method": "Perturbation theory in r²SCAN+rVV10 by our DFT code, on a shifted 2×2×2 mesh, with the ions' part from the harmonic modes at Γ. One soft mode can dominate that part in a cell.", "known_error": "These weren't themselves checked against measurements. In 356 oxide cells both constants were a median 2% above those of a method in VASP, whose static constant erred by about 25% against measured oxides. That one was 1.6 to 1.8 times too high for five of nine films with much La or Zr, and only 0.4 to 0.6 of the four highest measured constants, those of Nb₂O₅, SrTa₂O₆, LaLuO₃ and a bismuth borate.", "electronic_dielectric_constant": 5.42, "static_dielectric_constant": 22.7, "mean_born_charges_e": {"Hf": 5.01, "N": -3.26, "O": -2.68, "Zr": 4.83}}, "notes_on_the_results": {"remarks": ["2 of the 6 melts showed Bragg peaks at first, and ended amorphous only when cooled again, faster."]}, "run_times": ["r²SCAN+rVV10 relaxation, perturbation theory with a field and Allen–Feldman sums in our DFT code (95 atoms): 798 s on 16 vCPUs (AMD EPYC)."]}